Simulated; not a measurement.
{"formula": "SnW2O8", "space_group": "P2/c", "property": "band gap under pressure", "method": {"name": "r²SCAN, from cells of slightly less and more volume with the shape and atoms relaxed, at 0 K", "program": "dft", "known_error": "In our tests of r²SCAN on nine mostly stiff crystals without moments, the gap's dE/d ln V was on average 1.0 eV from the measured one and its dE/dP 7 meV per GPa, though a soft crystal's error per GPa can be many times that."}, "notes": ["The slopes leave out spin–orbit coupling, which can change them.", "The remaining notes are on the crystal's structure and ground state.", "In a wide-gap oxide of Ti, V, Nb, Ta, Mo or W, the gap in r²SCAN is typically 0 to 15% below the measured edge of absorption, by our tests."], "values": {"gap_slope_with_pressure_meV_per_GPa": 30.3, "gap_slope_with_log_volume_eV": -3.53, "least_direct_gap_slope_with_log_volume_eV": -3.16, "hydrostatic_bulk_modulus_GPa": 116}, "structure": {"cell": {"a": 4.945, "b": 5.819, "c": 10.592, "beta": 117.32}, "sites": [["Sn", "2e", 0, 0.1704, 0.25], ["W", "4g", 0.2228, 0.3216, 0.9844], ["O", "4g", 0.1675, 0.3926, 0.6118], ["O", "4g", 0.2199, 0.157, 0.129], ["O", "4g", 0.2574, 0.0999, 0.8769], ["O", "4g", 0.3194, 0.3963, 0.3948]], "relaxed_in": "r²SCAN", "starting_structure": "a calculated one from the Alexandria database"}, "ground_state": {"method": "r²SCAN", "program": "dft", "energy_above_hull_meV_per_atom": 67, "band_gap_eV": 3.32, "band_gap_with_spin_orbit_eV": 3.31, "magnetic_order": "none"}, "notes_on_the_results": {"notes": ["With 2% less and more volume (steps of 0.02 in ln V), and the shape and atoms relaxed, the pressure changes by +2.42 and −2.24 GPa, which is a bulk modulus of 116 GPa. Each 1% of volume changes a by 0.42%, b by 0.29% and c by 0.25%, and the angles too.", "The r²SCAN gap changes by +70 meV when squeezed and by −71 meV when stretched, so dE/d ln V is −3.53 eV and dE/dP is 30.3 meV per GPa.", "The least direct gap changes by +62 meV when squeezed and by −64 meV when stretched, so its dE/d ln V is −3.16 eV and its dE/dP is 27.2 meV per GPa."]}, "run_times": {"this_property": ["r²SCAN relaxation in a fixed cell, 7 runs (22 atoms, 144 k-points): from 13 s (1 step) to 35 s (7 steps) on 16 vCPUs (AMD EPYC), summing to 3.0 min.", "r²SCAN single point with band energies, 3 runs (22 atoms, 36 k-points, bands at 43 k-points): 8 to 9 s each on 16 vCPUs (AMD EPYC), summing to 25 s.", "Together these used 55 vCPU-minutes."]}}